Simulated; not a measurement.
{"formula": "TiVMo4", "space_group": "C2/m", "property": "relaxed structure and formation energy", "method": {"name": "r²SCAN", "program": "dft", "known_error": "On alloys and other crystals with few anions or none in our tests, it missed measured formation enthalpies by 0.05 eV per atom and volumes by 1.5% on average. Its competing phases and elements may have used any of our builds. Put on one zero, their energies agreed within 0.13 meV per atom in nine of ten, but about one magnetic run in fifty ended in another state."}, "notes": ["A learned potential took the relaxation's first steps, and DFT finished it. No distortion of lower symmetry was looked for, except any that an order of spins or orbitals brings, so the crystal may be unstable against one.", "The hull is built from a list of measured and predicted phases of these elements, in the same method. Most of those were relaxed by a learned potential and then loosely by DFT, which in a few left the potential's cell as it was.", "In our tests the cohesive energies of 22 transition metals missed by 0.4 eV per atom on average, and a compound carries its elements' errors in proportion.", "The states at the Fermi level are averaged over about 0.1 eV.", "A label such as Mo1 counts that element's sites, in the structure's order.", "The formation energy is relative to ω-Ti (lower in r²SCAN than its usual form), bcc V and bcc Mo.", "Our list of phases has no other structure of this formula, so none was compared."], "values": {"formation_energy_eV_per_atom": -0.128, "energy_above_hull_meV_per_atom": 13, "cohesive_energy_eV_per_atom": 5.44, "band_gap_eV": 0.0, "states_at_fermi_level_per_eV_per_atom": 0.65, "unenhanced_sommerfeld_coefficient_mJ_per_K2_per_mol_of_atoms": 1.52, "density_g_per_cm3": 8.79, "volume_Å3_per_atom": 15.19, "magnetic_order": "none", "dimensions_of_bonding": 3, "is_polar": false, "nearest_neighbours_Å": {"Mo–Mo": 2.65, "V–Mo": 2.7, "Ti–Mo": 2.73}, "neighbours": {"Ti": "10 Mo (8 at 2.73 and 2 at 3.11 Å), 2 Ti at 3.12 Å and 2 V at 3.12 Å", "V": "10 Mo (8 at 2.70 and 2 at 3.10 Å), 2 V at 3.12 Å and 2 Ti at 3.12 Å", "Mo1": "9 Mo (4 at 2.68 to 2.70 and 5 at 3.07 to 3.17 Å), 2 V at 2.70 Å and 3 Ti (2 at 2.73 and 1 at 3.11 Å)", "Mo2": "9 Mo (4 at 2.65 to 2.68 and 5 at 3.07 to 3.17 Å), 3 V (2 at 2.70 and 1 at 3.10 Å) and 2 Ti at 2.73 Å"}, "lowest_mixture_of_other_formulas": [{"formula": "V2Mo3", "space_group": "R-3m", "share_of_atoms": 0.417, "formation_energy_eV_per_atom": -0.137, "structure_is_from": "Alexandria"}, {"formula": "TiMo2", "space_group": "I4/mmm", "share_of_atoms": 0.375, "formation_energy_eV_per_atom": -0.147, "structure_is_from": "OQMD"}, {"formula": "TiMo4", "space_group": "R-3m", "share_of_atoms": 0.208, "formation_energy_eV_per_atom": -0.137, "structure_is_from": "OQMD"}], "energy_above_that_mixture_meV_per_atom": 13}, "structure": {"cell": {"a": 9.888, "b": 3.116, "c": 6.233, "beta": 108.43}, "sites": [["Ti", "2a", 0, 0, 0], ["V", "2c", 0, 0, 0.5], ["Mo", "4i", 0.331, 0, 0.1693], ["Mo", "4i", 0.3309, 0, 0.6619]], "relaxed_in": "r²SCAN", "before_relaxation": {"source": "a calculated one from the Alexandria database", "space_group": "C2/m", "cell": {"a": 9.937, "b": 3.129, "c": 6.265, "beta": 108.56}, "sites": [["Ti", "2a", 0, 0, 0], ["V", "2c", 0, 0, 0.5], ["Mo", "4i", 0.3318, 0, 0.1695], ["Mo", "4i", 0.3316, 0, 0.6625]]}}, "notes_on_the_results": {"notes": ["The relaxed crystal is itself among the listed phases, one from Alexandria.", "No lower state came from starting with parallel or opposed spins."]}, "run_times": {"relaxation_and_ground_state": ["The learned potential PET-OMat, first guess at the structure, which DFT may not use (6 atoms): 11 s on 4 vCPUs (AMD EPYC).", "r²SCAN single point, 9 runs (6 atoms): from 9 s (392 k-points, light settings) to 20 s (972 k-points) on 4 vCPUs (AMD EPYC), summing to 2.1 min.", "r²SCAN single point, 4 runs (12 atoms, spin-polarised, light settings): from 13 s (196 k-points) to 20 s (240 k-points) on 16 vCPUs (AMD EPYC), summing to 64 s.", "r²SCAN relaxation (6 atoms, 480 k-points, 5 steps): 10 s on 16 vCPUs (AMD EPYC).", "r²SCAN single point with band energies (6 atoms, 525 k-points, bands at 614 k-points): 10 s on 16 vCPUs (AMD EPYC).", "Together these used 31 vCPU-minutes."]}}